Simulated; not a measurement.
{"material": "amorphous AlGaO₃ on Ge", "family": "amorphous insulators on silicon, germanium and other cubic channels", "design": {"channel": "Ge", "host": "Al", "guest": "Ga", "share": 0.5, "nitrogen": 0}, "what": "one periodic stack of amorphous AlGaO₃ and Ge(001), with two interfaces", "formula": "Al30Ga30Ge88O106", "method": "A stack is periodic, with two abrupt interfaces on Ge(001), and has no native oxide, interlayer, hydrogen or fixed charge. The insulator has just enough extra anions to take the electrons of the faces' cut bonds. The insulator was melted and quenched between the faces by the learned potential PET-MAD, with every mass set to 25 u, under restraints that keep the channel whole, its back bonds free of anions, the anions apart and the film unpolarised. Then r²SCAN relaxed it for up to about eight steps at one k-point, with the channel's inner planes held, and lined up the two sides by the potentials at their atoms. The insulator's edges are medians over 6 cells of the glass alone, which PET-MAD quenched and r²SCAN relaxed. They are from PBE0 with 1/ε∞ of exact exchange, in one snapshot of PET-MAD's zero-point and 300 K vibrations. The channel's edges are HSE06's at r²SCAN's lattice, with the valence edge raised as spin–orbit coupling raises r²SCAN's. The code is our DFT code, but for the channel's lattice and spin–orbit shift and the glass's ε∞, which are VASP's.", "check_against_measurements": {"summary": "This method failed its check, against internal photoemission from one group on 12 channels and photoemission from seven groups on silicon. Between channels, a change in the insulator's conduction edge over the channel's valence edge was 0.68 eV off (root mean square), where 0.5 was allowed and predicting no change gives 0.70. A change of insulator was 0.69 eV off for electrons, against 0.64, and 0.87 for holes, against 0.92. Without silica, both were about twice as far off as predicting no change. Against internal photoemission, the conduction edges of insulators other than silica lay 0.5 eV too low on silicon, on average, and 0.5 eV too high on germanium. Barriers for holes were 0.7 eV too high on average, and Al₂O₃'s and HfO₂'s on silicon 0.9 to 2.3 eV too high. Nine of the alloy channels weren't compared, SiGe among them. The channel's gap, which the barrier for electrons subtracts, is unchecked, as are the density, the permittivity and the bonds.", "properties": {}}, "caveats": ["The potential feels no long-range field, and it sets where the ions near the interface end up, and so the interface's dipole. Melting eight pairs again in r²SCAN moved their mean barriers by up to 0.7 eV, and the standard errors leave that out.", "A stack has a gap if r²SCAN gives it over 0.3 eV at its one k-point. The others are averaged in, and the mean is unsound if they are the majority.", "By our own rule, a cell is partly crystallised if its cations' strongest Bragg peak is over half a perfect crystal's. Glassy ones have 0.15 to 0.4 of it, and some lie between.", "The hybrid's gaps of these glasses can miss those of real films by about 2 eV either way. Silica's is 9.9 eV against a measured 8.9 (Afanas'ev and Stesmans, 2000)."], "against_photoemission": "This very pair wasn't compared. In the check's Al₂O₃ on Ge, the insulator's conduction edge over the channel's valence edge is 0.58 eV above one group's measured value, and the barrier for holes is 0.48 eV above what follows from that group's gap of the insulator. This design may miss by another amount.", "this_stack": {"electron_barrier_ev": 1.042, "hole_barrier_ev": 4.166, "r2scan_gap_at_one_k_point_ev": 0.772}, "mean_of_all_stacks": {"electron_barrier_ev": 1.301, "hole_barrier_ev": 3.907, "percent_with_a_gap": 100.0}, "partly_crystallised": false, "strongest_bragg_peak_of_the_cations": 0.17, "mean_atom_of_the_channel_faces": {"bonds_to_insulator_anions": 2.125, "bonds_to_insulator_cations": 0.125, "bonds_along_the_face": 0.0, "share_with_under_four_bonds": 0.0}, "largest_force_left_ev_angstrom": 0.057, "quench_ps": 13.8, "structure_from_learned_potential": {"lattice_angstrom": [[11.361, 0.0, 0.0], [0.0, 11.361, 0.0], [0.0, 0.0, 32.127]], "sites_fractional": [["Ge", 0.0011, 0.9663, 0.4421], ["Ge", 0.275, 0.2674, 0.4463], ["Ge", 0.0282, 0.5208, 0.437], ["Ge", 0.2408, 0.7236, 0.4394], ["Ge", 0.5125, 0.0275, 0.4391], ["Ge", 0.7255, 0.2289, 0.4448], ["Ge", 0.4918, 0.4759, 0.4509], ["Ge", 0.788, 0.7617, 0.4524], ["Ge", 0.1334, 0.3711, 0.3986], ["Ge", 0.377, 0.1337, 0.3949], ["Ge", 0.1304, 0.8641, 0.3944], ["Ge", 0.3906, 0.6154, 0.401], ["Ge", 0.6253, 0.3733, 0.4002], ["Ge", 0.8799, 0.1195, 0.4042], ["Ge", 0.6336, 0.8705, 0.4058], ["Ge", 0.8769, 0.6289, 0.3988], ["Ge", 0.9998, 0.2471, 0.3568], ["Ge", 0.251, 0.0014, 0.354], ["Ge", 0.9984, 0.747, 0.3521], ["Ge", 0.2561, 0.5006, 0.3549], ["Ge", 0.5026, 0.2572, 0.3525], ["Ge", 0.7519, 0.9985, 0.3574], ["Ge", 0.5062, 0.7521, 0.3574], ["Ge", 0.7497, 0.5007, 0.3562], ["Ge", 0.125, 0.125, 0.3094], ["Ge", 0.375, 0.375, 0.3094], ["Ge", 0.125, 0.625, 0.3094], ["Ge", 0.375, 0.875, 0.3094], ["Ge", 0.625, 0.125, 0.3094], ["Ge", 0.875, 0.375, 0.3094], ["Ge", 0.625, 0.625, 0.3094], ["Ge", 0.875, 0.875, 0.3094], ["Ge", 0.0, 0.0, 0.2652], ["Ge", 0.25, 0.25, 0.2652], ["Ge", 0.0, 0.5, 0.2652], ["Ge", 0.25, 0.75, 0.2652], ["Ge", 0.5, 0.0, 0.2652], ["Ge", 0.75, 0.25, 0.2652], ["Ge", 0.5, 0.5, 0.2652], ["Ge", 0.75, 0.75, 0.2652], ["Ge", 0.125, 0.375, 0.221], ["Ge", 0.375, 0.125, 0.221], ["Ge", 0.125, 0.875, 0.221], ["Ge", 0.375, 0.625, 0.221], ["Ge", 0.625, 0.375, 0.221], ["Ge", 0.875, 0.125, 0.221], ["Ge", 0.625, 0.875, 0.221], ["Ge", 0.875, 0.625, 0.221], ["Ge", 0.0, 0.25, 0.1768], ["Ge", 0.25, 0.0, 0.1768], ["Ge", 0.0, 0.75, 0.1768], ["Ge", 0.25, 0.5, 0.1768], ["Ge", 0.5, 0.25, 0.1768], ["Ge", 0.75, 0.0, 0.1768], ["Ge", 0.5, 0.75, 0.1768], ["Ge", 0.75, 0.5, 0.1768], ["Ge", 0.125, 0.125, 0.1326], ["Ge", 0.375, 0.375, 0.1326], ["Ge", 0.125, 0.625, 0.1326], ["Ge", 0.375, 0.875, 0.1326], ["Ge", 0.625, 0.125, 0.1326], ["Ge", 0.875, 0.375, 0.1326], ["Ge", 0.625, 0.625, 0.1326], ["Ge", 0.875, 0.875, 0.1326], ["Ge", 0.0043, 0.9991, 0.0869], ["Ge", 0.2595, 0.2455, 0.0878], ["Ge", 0.0044, 0.4997, 0.0858], ["Ge", 0.2564, 0.7464, 0.0881], ["Ge", 0.5059, 0.9972, 0.0866], ["Ge", 0.7522, 0.2505, 0.0872], ["Ge", 0.5086, 0.4907, 0.0875], ["Ge", 0.7576, 0.7475, 0.0891], ["Ge", 0.1406, 0.3758, 0.0443], ["Ge", 0.402, 0.1379, 0.0419], ["Ge", 0.141, 0.8766, 0.0439], ["Ge", 0.3914, 0.6255, 0.0464], ["Ge", 0.6402, 0.3768, 0.0402], ["Ge", 0.884, 0.1344, 0.0433], ["Ge", 0.6402, 0.8732, 0.0445], ["Ge", 0.8876, 0.6372, 0.0422], ["Ge", 0.0283, 0.2447, 0.9993], ["Ge", 0.2469, 0.0316, 0.0037], ["Ge", 0.021, 0.7609, 0.9954], ["Ge", 0.2556, 0.5166, 0.0024], ["Ge", 0.5298, 0.2535, 0.9871], ["Ge", 0.7906, 0.9781, 0.0021], ["Ge", 0.5297, 0.7325, 0.0023], ["Ge", 0.7424, 0.5366, 0.9987], ["O", 0.8538, 0.0783, 0.6334], ["O", 0.3992, 0.5585, 0.8344], ["O", 0.6336, 0.5276, 0.5748], ["O", 0.1508, 0.903, 0.7693], ["O", 0.7535, 0.3191, 0.4867], ["O", 0.9416, 0.7621, 0.8192], ["O", 0.6765, 0.5238, 0.713], ["O", 0.958, 0.232, 0.5404], ["O", 0.0516, 0.4873, 0.9141], ["O", 0.4032, 0.0089, 0.4769], ["O", 0.7616, 0.7331, 0.5852], ["Al", 0.3352, 0.1388, 0.9179], ["Al", 0.8312, 0.0665, 0.7518], ["O", 0.2726, 0.2874, 0.9185], ["O", 0.7466, 0.6827, 0.4962], ["Al", 0.9347, 0.646, 0.7835], ["Ga", 0.0193, 0.2933, 0.8196], ["Al", 0.1549, 0.0628, 0.7893], ["Al", 0.0102, 0.8829, 0.7961], ["Al", 0.8506, 0.8521, 0.7154], ["Ga", 0.6101, 0.8059, 0.5896], ["O", 0.9184, 0.546, 0.8577], ["Al", 0.0138, 0.5232, 0.5327], ["O", 0.0278, 0.2061, 0.869], ["O", 0.6191, 0.1229, 0.4618], ["Ga", 0.3308, 0.722, 0.702], ["O", 0.7246, 0.2936, 0.578], ["Al", 0.6516, 0.3051, 0.8952], ["O", 0.0438, 0.6616, 0.5501], ["Al", 0.1476, 0.6068, 0.9318], ["Al", 0.1248, 0.7064, 0.5922], ["O", 0.3005, 0.8411, 0.8954], ["O", 0.7237, 0.089, 0.7898], ["Ga", 0.5521, 0.5342, 0.858], ["O", 0.6293, 0.6313, 0.9783], ["O", 0.0225, 0.9726, 0.9111], ["Ga", 0.5129, 0.5101, 0.6963], ["O", 0.9195, 0.7037, 0.7312], ["Al", 0.9774, 0.063, 0.8698], ["O", 0.8311, 0.5033, 0.9569], ["O", 0.1072, 0.5891, 0.6974], ["Ga", 0.7633, 0.379, 0.7112], ["O", 0.6542, 0.2864, 0.7402], ["O", 0.2294, 0.7958, 0.6698], ["O", 0.1814, 0.6356, 0.8752], ["O", 0.1741, 0.0145, 0.6349], ["O", 0.4023, 0.8539, 0.7293], ["O", 0.4056, 0.4309, 0.5856], ["O", 0.7644, 0.0023, 0.7078], ["O", 0.0711, 0.5733, 0.7934], ["Ga", 0.671, 0.4179, 0.6141], ["O", 0.9815, 0.463, 0.4837], ["O", 0.5589, 0.9547, 0.9028], ["Ga", 0.5362, 0.8154, 0.823], ["O", 0.309, 0.0457, 0.7863], ["Ga", 0.0371, 0.2903, 0.7249], ["O", 0.4771, 0.4642, 0.7543], ["Al", 0.1092, 0.8836, 0.6592], ["Ga", 0.1119, 0.3196, 0.9033], ["O", 0.5268, 0.048, 0.7127], ["O", 0.4861, 0.6747, 0.6912], ["O", 0.5473, 0.4022, 0.6516], ["O", 0.4951, 0.7106, 0.5637], ["O", 0.1691, 0.385, 0.7262], ["Al", 0.484, 0.5399, 0.5518], ["O", 0.4471, 0.8005, 0.9639], ["O", 0.8314, 0.0118, 0.8711], ["O", 0.7481, 0.014, 0.9493], ["O", 0.3473, 0.1133, 0.8662], ["O", 0.4323, 0.3711, 0.9778], ["O", 0.4922, 0.2127, 0.7908], ["Al", 0.3943, 0.3723, 0.6376], ["O", 0.7708, 0.3401, 0.6545], ["Ga", 0.3239, 0.7064, 0.8585], ["Al", 0.6856, 0.017, 0.8418], ["O", 0.1319, 0.626, 0.4573], ["Ga", 0.8336, 0.3299, 0.5347], ["Al", 0.8776, 0.7373, 0.6235], ["O", 0.255, 0.0232, 0.9459], ["O", 0.0898, 0.1996, 0.7768], ["O", 0.1268, 0.6024, 0.989], ["O", 0.1109, 0.0076, 0.4783], ["O", 0.297, 0.6271, 0.7503], ["O", 0.2363, 0.2217, 0.4996], ["Al", 0.4231, 0.5913, 0.7811], ["Ga", 0.1659, 0.899, 0.9204], ["O", 0.5311, 0.9863, 0.8165], ["O", 0.4891, 0.7339, 0.8744], ["O", 0.129, 0.391, 0.8468], ["O", 0.6302, 0.4162, 0.8213], ["Al", 0.0761, 0.5371, 0.8511], ["O", 0.8237, 0.8359, 0.6599], ["O", 0.697, 0.7908, 0.7301], ["O", 0.9054, 0.8842, 0.979], ["Al", 0.8874, 0.4791, 0.9086], ["O", 0.9008, 0.933, 0.7632], ["Ga", 0.4726, 0.0975, 0.663], ["Ga", 0.7571, 0.6088, 0.5464], ["Al", 0.5594, 0.3515, 0.7791], ["O", 0.5511, 0.6814, 0.7844], ["O", 0.2241, 0.3681, 0.628], ["O", 0.1314, 0.4264, 0.5482], ["Al", 0.8656, 0.9203, 0.9214], ["O", 0.9208, 0.4235, 0.7169], ["Al", 0.328, 0.1576, 0.5413], ["Ga", 0.7887, 0.737, 0.8579], ["O", 0.0775, 0.2074, 0.6728], ["O", 0.6403, 0.1562, 0.8741], ["O", 0.8844, 0.5948, 0.6426], ["O", 0.0119, 0.2748, 0.9468], ["O", 0.213, 0.1985, 0.5773], ["Al", 0.3101, 0.8921, 0.7718], ["O", 0.3797, 0.3717, 0.463], ["O", 0.8824, 0.3546, 0.8043], ["O", 0.0534, 0.0056, 0.8267], ["Ga", 0.7605, 0.2036, 0.623], ["Ga", 0.1089, 0.2674, 0.5393], ["Al", 0.3821, 0.4017, 0.9281], ["Ga", 0.6863, 0.6426, 0.7538], ["O", 0.4683, 0.1385, 0.9473], ["Ga", 0.2049, 0.1973, 0.6358], ["Ga", 0.5549, 0.826, 0.703], ["O", 0.3604, 0.7957, 0.8106], ["Al", 0.5383, 0.0601, 0.5823], ["O", 0.799, 0.5752, 0.7869], ["O", 0.5345, 0.5234, 0.4996], ["O", 0.6952, 0.8509, 0.8326], ["O", 0.5966, 0.8665, 0.648], ["O", 0.907, 0.1786, 0.7241], ["O", 0.288, 0.7931, 0.4891], ["O", 0.3571, 0.4853, 0.6761], ["O", 0.6235, 0.9466, 0.565], ["Ga", 0.5962, 0.1285, 0.7549], ["Ga", 0.9627, 0.0913, 0.6767], ["O", 0.4238, 0.003, 0.6179], ["Ga", 0.344, 0.7335, 0.5407], ["O", 0.0286, 0.7934, 0.6223], ["O", 0.0971, 0.7628, 0.9432], ["Ga", 0.2803, 0.9516, 0.5984], ["O", 0.3686, 0.2187, 0.6543], ["O", 0.2874, 0.5229, 0.9435], ["Ga", 0.9443, 0.575, 0.6929], ["Al", 0.6126, 0.0858, 0.9247], ["O", 0.845, 0.7771, 0.9069], ["Al", 0.4222, 0.0978, 0.821], ["O", 0.3252, 0.5763, 0.539], ["O", 0.4708, 0.1722, 0.556], ["O", 0.8971, 0.8693, 0.4666], ["O", 0.7008, 0.5969, 0.8602], ["Ga", 0.2566, 0.955, 0.4917], ["Al", 0.7902, 0.4627, 0.8311], ["Al", 0.2541, 0.4798, 0.5772], ["O", 0.6211, 0.11, 0.6306], ["O", 0.6506, 0.243, 0.9477], ["O", 0.2472, 0.8011, 0.5799], ["O", 0.7822, 0.3827, 0.8841], ["Al", 0.458, 0.8456, 0.9128], ["O", 0.118, 0.1171, 0.0041], ["O", 0.8669, 0.4879, 0.5515], ["Ga", 0.1972, 0.4922, 0.6642], ["O", 0.1945, 0.5829, 0.6141], ["Ga", 0.164, 0.5308, 0.7491], ["Ga", 0.7276, 0.9701, 0.6524], ["O", 0.288, 0.0061, 0.5445], ["O", 0.5162, 0.4084, 0.8964], ["O", 0.0048, 0.9434, 0.6926]]}, "structure_after_r2scan": {"lattice_angstrom": [[11.361, 0.0, 0.0], [0.0, 11.361, 0.0], [0.0, 0.0, 32.127]], "sites_fractional": [["Ge", 0.9903, 0.9625, 0.4407], ["Ge", 0.2669, 0.2666, 0.4447], ["Ge", 0.0192, 0.5182, 0.4341], ["Ge", 0.2282, 0.7196, 0.437], ["Ge", 0.504, 0.0221, 0.4371], ["Ge", 0.7152, 0.223, 0.4431], ["Ge", 0.4828, 0.4726, 0.4497], ["Ge", 0.7774, 0.759, 0.4497], ["Ge", 0.1272, 0.3695, 0.3977], ["Ge", 0.3715, 0.1322, 0.3945], ["Ge", 0.123, 0.8646, 0.3934], ["Ge", 0.3834, 0.6142, 0.4011], ["Ge", 0.6207, 0.3718, 0.4], ["Ge", 0.8744, 0.1182, 0.4042], ["Ge", 0.6261, 0.8672, 0.4049], ["Ge", 0.8712, 0.6283, 0.3973], ["Ge", 0.9961, 0.2437, 0.3557], ["Ge", 0.2481, 0.9994, 0.353], ["Ge", 0.9951, 0.7446, 0.3508], ["Ge", 0.253, 0.4977, 0.3542], ["Ge", 0.4991, 0.2557, 0.3521], ["Ge", 0.7484, 0.9959, 0.3569], ["Ge", 0.5021, 0.7483, 0.3563], ["Ge", 0.7464, 0.4981, 0.3548], ["Ge", 0.125, 0.125, 0.3094], ["Ge", 0.375, 0.375, 0.3094], ["Ge", 0.125, 0.625, 0.3094], ["Ge", 0.375, 0.875, 0.3094], ["Ge", 0.625, 0.125, 0.3094], ["Ge", 0.875, 0.375, 0.3094], ["Ge", 0.625, 0.625, 0.3094], ["Ge", 0.875, 0.875, 0.3094], ["Ge", 0.0, 0.0, 0.2652], ["Ge", 0.25, 0.25, 0.2652], ["Ge", 0.0, 0.5, 0.2652], ["Ge", 0.25, 0.75, 0.2652], ["Ge", 0.5, 0.0, 0.2652], ["Ge", 0.75, 0.25, 0.2652], ["Ge", 0.5, 0.5, 0.2652], ["Ge", 0.75, 0.75, 0.2652], ["Ge", 0.125, 0.375, 0.221], ["Ge", 0.375, 0.125, 0.221], ["Ge", 0.125, 0.875, 0.221], ["Ge", 0.375, 0.625, 0.221], ["Ge", 0.625, 0.375, 0.221], ["Ge", 0.875, 0.125, 0.221], ["Ge", 0.625, 0.875, 0.221], ["Ge", 0.875, 0.625, 0.221], ["Ge", 0.0, 0.25, 0.1768], ["Ge", 0.25, 0.0, 0.1768], ["Ge", 0.0, 0.75, 0.1768], ["Ge", 0.25, 0.5, 0.1768], ["Ge", 0.5, 0.25, 0.1768], ["Ge", 0.75, 0.0, 0.1768], ["Ge", 0.5, 0.75, 0.1768], ["Ge", 0.75, 0.5, 0.1768], ["Ge", 0.125, 0.125, 0.1326], ["Ge", 0.375, 0.375, 0.1326], ["Ge", 0.125, 0.625, 0.1326], ["Ge", 0.375, 0.875, 0.1326], ["Ge", 0.625, 0.125, 0.1326], ["Ge", 0.875, 0.375, 0.1326], ["Ge", 0.625, 0.625, 0.1326], ["Ge", 0.875, 0.875, 0.1326], ["Ge", 0.9987, 0.0016, 0.0872], ["Ge", 0.2558, 0.2476, 0.0871], ["Ge", 0.9986, 0.5044, 0.0871], ["Ge", 0.2495, 0.7505, 0.0879], ["Ge", 0.5024, 0.9988, 0.0882], ["Ge", 0.7476, 0.2536, 0.0868], ["Ge", 0.5012, 0.4951, 0.0874], ["Ge", 0.753, 0.75, 0.0895], ["Ge", 0.127, 0.377, 0.0453], ["Ge", 0.3916, 0.1264, 0.0415], ["Ge", 0.1235, 0.8734, 0.0427], ["Ge", 0.3769, 0.6254, 0.0448], ["Ge", 0.6244, 0.3743, 0.0399], ["Ge", 0.8734, 0.1295, 0.0423], ["Ge", 0.6265, 0.8701, 0.0458], ["Ge", 0.8735, 0.6322, 0.0423], ["Ge", 0.0174, 0.2419, 0.001], ["Ge", 0.2322, 0.0248, 0.004], ["Ge", 0.9975, 0.7582, 0.9959], ["Ge", 0.2349, 0.5174, 0.0021], ["Ge", 0.5037, 0.252, 0.9897], ["Ge", 0.7688, 0.9762, 0.0031], ["Ge", 0.5147, 0.7347, 0.0022], ["Ge", 0.7242, 0.534, 0.0004], ["O", 0.817, 0.0694, 0.633], ["O", 0.3646, 0.5513, 0.8344], ["O", 0.603, 0.5208, 0.5746], ["O", 0.1121, 0.8923, 0.7694], ["O", 0.728, 0.313, 0.4864], ["O", 0.9008, 0.7522, 0.8183], ["O", 0.6374, 0.5119, 0.7125], ["O", 0.9324, 0.2259, 0.5395], ["O", 0.0198, 0.4813, 0.9136], ["O", 0.3951, 0.0044, 0.4759], ["O", 0.73, 0.7222, 0.5828], ["Al", 0.3034, 0.1318, 0.9178], ["Al", 0.7913, 0.0545, 0.7509], ["O", 0.243, 0.2813, 0.917], ["O", 0.7296, 0.68, 0.4933], ["Al", 0.8978, 0.6349, 0.7827], ["Ga", 0.9806, 0.2841, 0.8198], ["Al", 0.1135, 0.0511, 0.7894], ["Al", 0.9705, 0.8724, 0.7954], ["Al", 0.8128, 0.8402, 0.714], ["Ga", 0.5802, 0.7952, 0.589], ["O", 0.8846, 0.5386, 0.857], ["Al", 0.982, 0.5151, 0.5285], ["O", 0.9897, 0.1975, 0.8694], ["O", 0.6129, 0.1137, 0.46], ["Ga", 0.2928, 0.7135, 0.7026], ["O", 0.6965, 0.2871, 0.5784], ["Al", 0.6189, 0.3002, 0.8964], ["O", 0.0103, 0.6536, 0.5461], ["Al", 0.1173, 0.5994, 0.9315], ["Al", 0.0901, 0.7041, 0.587], ["O", 0.2716, 0.833, 0.8969], ["O", 0.6865, 0.0766, 0.7901], ["Ga", 0.5177, 0.5255, 0.8571], ["O", 0.6127, 0.6298, 0.9799], ["O", 0.9885, 0.9646, 0.9111], ["Ga", 0.4738, 0.4993, 0.6955], ["O", 0.8841, 0.6917, 0.7301], ["Al", 0.9392, 0.0539, 0.87], ["O", 0.8072, 0.4988, 0.9572], ["O", 0.0699, 0.5667, 0.696], ["Ga", 0.7244, 0.3666, 0.712], ["O", 0.6158, 0.2751, 0.7408], ["O", 0.1874, 0.7799, 0.6701], ["O", 0.1483, 0.6285, 0.8745], ["O", 0.1381, 0.0034, 0.6326], ["O", 0.3649, 0.8453, 0.7289], ["O", 0.3711, 0.4261, 0.5834], ["O", 0.7247, 0.9879, 0.7071], ["O", 0.0352, 0.5655, 0.7928], ["Ga", 0.637, 0.4103, 0.6138], ["O", 0.9589, 0.4596, 0.4789], ["O", 0.5386, 0.9516, 0.8973], ["Ga", 0.4993, 0.8073, 0.8203], ["O", 0.2676, 0.0373, 0.7859], ["Ga", 0.9983, 0.2785, 0.7256], ["O", 0.4376, 0.4536, 0.7536], ["Al", 0.0732, 0.8731, 0.6569], ["Ga", 0.0804, 0.3113, 0.9027], ["O", 0.4853, 0.0441, 0.7132], ["O", 0.4469, 0.6639, 0.6911], ["O", 0.5087, 0.3952, 0.6498], ["O", 0.4641, 0.7041, 0.5632], ["O", 0.1308, 0.3645, 0.7347], ["Al", 0.4555, 0.5341, 0.55], ["O", 0.4378, 0.8063, 0.9627], ["O", 0.7936, 0.0017, 0.8724], ["O", 0.7149, 0.0061, 0.9509], ["O", 0.3088, 0.1, 0.8663], ["O", 0.4013, 0.3637, 0.978], ["O", 0.4523, 0.205, 0.7915], ["Al", 0.3564, 0.3652, 0.6352], ["O", 0.7308, 0.3307, 0.6553], ["Ga", 0.2908, 0.7008, 0.8588], ["Al", 0.6428, 0.0058, 0.8452], ["O", 0.1227, 0.6205, 0.4562], ["Ga", 0.8047, 0.3197, 0.5346], ["Al", 0.8431, 0.7263, 0.6218], ["O", 0.2232, 0.0155, 0.9461], ["O", 0.0428, 0.1838, 0.7776], ["O", 0.1036, 0.5991, 0.9888], ["O", 0.0983, 0.0058, 0.4777], ["O", 0.2585, 0.6163, 0.75], ["O", 0.2195, 0.2219, 0.4984], ["Al", 0.3848, 0.5806, 0.7807], ["Ga", 0.1342, 0.8933, 0.9203], ["O", 0.491, 0.9795, 0.8141], ["O", 0.4568, 0.7299, 0.8728], ["O", 0.0921, 0.382, 0.8464], ["O", 0.5932, 0.4095, 0.8204], ["Al", 0.0422, 0.5296, 0.8504], ["O", 0.788, 0.8242, 0.6583], ["O", 0.6606, 0.7766, 0.7288], ["O", 0.8782, 0.8781, 0.9789], ["Al", 0.8552, 0.4756, 0.9081], ["O", 0.8637, 0.9215, 0.7614], ["Ga", 0.4348, 0.0929, 0.6632], ["Ga", 0.7242, 0.5994, 0.5422], ["Al", 0.5212, 0.3417, 0.7789], ["O", 0.5124, 0.6717, 0.7828], ["O", 0.1862, 0.3638, 0.6254], ["O", 0.1013, 0.4197, 0.5448], ["Al", 0.8307, 0.9113, 0.922], ["O", 0.8818, 0.4117, 0.7167], ["Al", 0.3038, 0.1559, 0.541], ["Ga", 0.7515, 0.7313, 0.8571], ["O", 0.0426, 0.1981, 0.6723], ["O", 0.6077, 0.1541, 0.8747], ["O", 0.8505, 0.5841, 0.6415], ["O", 0.9927, 0.2634, 0.9483], ["O", 0.1824, 0.1893, 0.5757], ["Al", 0.2713, 0.884, 0.7713], ["O", 0.3739, 0.3659, 0.4628], ["O", 0.8438, 0.3463, 0.8047], ["O", 0.0128, 0.9932, 0.8269], ["Ga", 0.7243, 0.1953, 0.6236], ["Ga", 0.0836, 0.2594, 0.5356], ["Al", 0.3511, 0.3941, 0.9284], ["Ga", 0.6486, 0.6301, 0.7531], ["O", 0.4368, 0.1282, 0.946], ["Ga", 0.167, 0.1939, 0.6342], ["Ga", 0.5188, 0.8124, 0.7019], ["O", 0.3224, 0.7884, 0.8101], ["Al", 0.5052, 0.0526, 0.5835], ["O", 0.7623, 0.5643, 0.7859], ["O", 0.5191, 0.5224, 0.4995], ["O", 0.6571, 0.8428, 0.8309], ["O", 0.5609, 0.8542, 0.6476], ["O", 0.8677, 0.1663, 0.7224], ["O", 0.2723, 0.7915, 0.4869], ["O", 0.3179, 0.4765, 0.6745], ["O", 0.5959, 0.9405, 0.5682], ["Ga", 0.5561, 0.115, 0.7572], ["Ga", 0.9285, 0.081, 0.6756], ["O", 0.3884, 0.9963, 0.6181], ["Ga", 0.3162, 0.7297, 0.5384], ["O", 0.9935, 0.784, 0.6193], ["O", 0.0652, 0.7562, 0.9424], ["Ga", 0.2462, 0.9491, 0.5953], ["O", 0.3301, 0.2131, 0.6528], ["O", 0.2602, 0.5185, 0.9428], ["Ga", 0.9057, 0.5614, 0.6923], ["Al", 0.5814, 0.0822, 0.9251], ["O", 0.8058, 0.7691, 0.9068], ["Al", 0.3806, 0.0897, 0.8203], ["O", 0.2989, 0.572, 0.5352], ["O", 0.4441, 0.1705, 0.5585], ["O", 0.8875, 0.8644, 0.465], ["O", 0.6654, 0.5902, 0.8588], ["Ga", 0.2465, 0.9549, 0.488], ["Al", 0.7534, 0.4554, 0.8311], ["Al", 0.2235, 0.477, 0.5719], ["O", 0.5851, 0.1033, 0.6319], ["O", 0.6191, 0.2375, 0.9488], ["O", 0.2136, 0.7977, 0.5764], ["O", 0.7475, 0.3796, 0.8847], ["Al", 0.4341, 0.8437, 0.9107], ["O", 0.1406, 0.1478, 0.0061], ["O", 0.8364, 0.4799, 0.5479], ["Ga", 0.1633, 0.4965, 0.6576], ["O", 0.164, 0.5814, 0.6085], ["Ga", 0.1279, 0.5156, 0.7486], ["Ga", 0.6912, 0.9597, 0.6513], ["O", 0.2718, 0.0023, 0.5422], ["O", 0.485, 0.4027, 0.897], ["O", 0.9691, 0.9324, 0.6905]]}, "definitions": "The barrier for holes is the channel's valence edge less the insulator's, and that for electrons is the insulator's conduction edge less the channel's. By our own rule, the glass's valence edge passes over one filled level for every 20 anions, which in oxides usually puts it 0.2 to 0.7 eV under the highest, and with nitrogen can put it further. Its conduction edge passes over up to as many empty levels that are spread over fewer than ten atoms.", "run_times": ["r²SCAN and HSE06 on the channel's crystal in our DFT code (8 atoms): 44 s on 16 vCPUs (Intel Xeon).", "melt, quench and vibrations of the glass with PET-MAD, 6 runs (125 atoms): 2,563 to 3,198 s each on 4 vCPUs (AMD EPYC).", "r²SCAN relaxation of the glass in our DFT code, 6 runs (125 atoms): 83 to 258 s each on 16 vCPUs (AMD EPYC).", "levels of the glass in our DFT code, once with HSE06 and twice with dielectric-dependent PBE0, 6 runs (125 atoms): 264 to 330 s each on 16 vCPUs (AMD EPYC).", "melt and quench of the insulator on the channel with PET-MAD, 10 runs (254 atoms): 1,251 to 1,963 s each on 16 vCPUs (AMD EPYC).", "r²SCAN relaxation of the stack in our DFT code, 10 runs (254 atoms): 256 to 722 s each on 16 vCPUs (AMD EPYC, Intel Xeon)."]}